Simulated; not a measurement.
{"formula": "Hf3Co2Au", "space_group": "P4/mmm", "property": "Mössbauer parameters", "of": {"nucleus": "197Au"}, "method": {"name": "r²SCAN", "program": "dft", "known_error": "Those of linear gold(I) were 11 to 38% too small, and those of square-planar gold(III) up to 1.9 mm/s off, most of all where the measured one is near zero. These runs use the DFT code's usual PAW data, as the ground state did."}, "notes": ["The hyperfine field rests on the calculated magnetic order, leaves out its orbital and dipolar parts, which can be as large, and isn't given as a value. It has hardly been tested at this nucleus, and may be several times off.", "Spin–orbit coupling is left out, which can move the gradients at and beside Hf and Au. In our tests it moved some heavy elements' by next to nothing, and Bi's in Bi₂Se₃ by over half.", "The gradients are those of the magnetic state, whose order, uneven filling of the orbitals or slight distortion can give a site a gradient or an asymmetry that the structure's symmetry forbids.", "The line was fitted to shifts from −1.47 to +2.45 mm/s, so one outside that range may be further off.", "The remaining notes are on the crystal's structure and ground state.", "r²SCAN puts the magnetic metals Cr, Fe and Co too low in energy beside many of their compounds, so one that has been made can seem unstable, most of all where that element is among its competing phases.", "r²SCAN can give a metal moments that are too large, or that the real one lacks, and can choose the wrong order."], "caution": "The crystal's structure or ground state is in some doubt; see the notes after the results.", "values": {"sites": {"Au": {"isomer_shift_mm_per_s": null, "quadrupole_splitting_mm_per_s": -0.99, "Vzz_1e21_V_per_m2": -9.33, "asymmetry": 0, "Vzz_axis": "along c", "contact_hyperfine_field_T": null}}}, "structure": {"cell": {"a": 3.188, "c": 10.085}, "sites": [["Hf", "1a", 0, 0, 0], ["Hf", "2g", 0, 0, 0.3127], ["Co", "2h", 0.5, 0.5, 0.1564], ["Au", "1d", 0.5, 0.5, 0.5]], "relaxed_in": "r²SCAN", "starting_structure": "a calculated one from the Alexandria database"}, "ground_state": {"method": "r²SCAN", "program": "dft", "energy_above_hull_meV_per_atom": 59, "magnetic_order": "antiferromagnetic", "kind_of_order_is_decided_in_this_method": false}, "notes_on_the_results": {"notes": ["The parameters are for atoms at rest. Velocities are for the γ ray of 77.3 keV. The splitting has the sign of eQVzz, for the ground level's tabulated quadrupole moment Q of +547 mb (Stone, IAEA, INDC(NDS)-0833, 2021).", "At Au the isomer shift comes out as +5.31 mm/s.", "At Au the calculation gives a contact hyperfine field of zero.", "By Löwdin's projections in the DFT code, Au's d orbitals hold 9.52 electrons, and dxy + dx²−y² − (dxz + dyz)/2 − dz² is +0.02, with z along the axis of Vzz. These counts move charge from anions to cations, so they compare only between sites with like neighbours, and to about 0.03 electron. A positive imbalance makes Vzz more positive, but uneven p orbitals, which aren't counted, often outweigh it.", "The isomer shift is against a source in Pt, from the density at the nucleus by a straight line that is fitted to the measured shifts of 12 sites. It misses those by nearly a fifth of their range, so the shift isn't given as a value.", "The remaining notes are on the crystal's structure and ground state.", "The magnetic order is undecided, since the lowest states are too close to rank with confidence."]}, "run_times": {"this_property": ["r²SCAN single point with electric field gradients (12 atoms, 900 k-points, spin-polarised): 94 s on 16 vCPUs (Intel Xeon).", "r²SCAN single point with electric field gradients on a coarser k-mesh as a check (12 atoms, 484 k-points, spin-polarised): 7.0 min on 4 vCPUs (Intel Xeon).", "r²SCAN single point (12 atoms, 484 k-points, spin-polarised): 55 s on 16 vCPUs (Intel Xeon).", "Together these used 68 vCPU-minutes."]}}